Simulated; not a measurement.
{"formula": "Cs5AtCl4", "space_group": "I4/m", "property": "electric field gradients and quadrupole couplings", "method": {"name": "r²SCAN+rVV10", "program": "dft", "known_error": "In our tests on 74 crystals, 83 quadrupole couplings of various elements lay typically 10% from the measured ones, and within 25% four times in five, though small ones can be far off."}, "notes": ["The gradients are for atoms at rest. Vzz is the tensor's principal value of largest size. A coupling is the size of eQVzz/h, for the isotope's tabulated quadrupole moment Q (Stone, IAEA, INDC(NDS)-0833, 2021). A site's number counts its element's sites in the structure's order.", "Spin–orbit coupling is left out, which can move the gradients at and beside At. In our tests it moved some heavy elements' by next to nothing, and Bi's in Bi₂Se₃ by over half.", "We haven't compared a gradient at At with measurement, so the known error doesn't cover it.", "The remaining notes are on the crystal's structure and ground state.", "Nearly all the compounds of At from which the hull is built are copies of like elements' compounds, so a missing competing phase is likelier than usual.", "Spin–orbit coupling, left out unless a result names it, is strong in At. In our r²SCAN tests it raised four astatides' formation energies by 0.2 eV per At atom, lowered KAtF₄'s by as much, and narrowed the astatides' gaps by up to 0.9 eV.", "The gap in r²SCAN+rVV10 is typically 20 to 30% too narrow, by our tests.", "With spin–orbit coupling a gap in r²SCAN+rVV10 is usually too narrow, so it needn't be nearer the real one than the gap without."], "values": {"sites": {"Cs1": {"Vzz_1e21_V_per_m2": -5.2, "asymmetry": 0.0, "isotope": "133Cs", "quadrupole_coupling_size_MHz": 0.431, "highest_NQR_line_MHz": 0.092}, "Cs2": {"Vzz_1e21_V_per_m2": 2.62, "asymmetry": 0.49, "isotope": "133Cs", "quadrupole_coupling_size_MHz": 0.217, "highest_NQR_line_MHz": 0.045}, "At": {"Vzz_1e21_V_per_m2": -7.5, "asymmetry": 0.0}, "Cl": {"Vzz_1e21_V_per_m2": -0.74, "asymmetry": 0.25, "Vzz_axis": "at right angles to c (towards a neighbouring Cs)", "isotope": "35Cl", "quadrupole_coupling_size_MHz": 1.45, "highest_NQR_line_MHz": 0.735}}}, "structure": {"cell": {"a": 11.214, "c": 7.201}, "sites": [["Cs", "2a", 0, 0, 0], ["Cs", "8h", 0.1787, 0.3899, 0], ["At", "2b", 0, 0, 0.5], ["Cl", "8h", 0.1097, 0.6988, 0]], "relaxed_in": "r²SCAN+rVV10", "starting_structure": "a guess, made by putting other elements into another crystal's structure, with its cell estimated from like compounds, by learned potentials and a fit to DFT's volumes"}, "ground_state": {"method": "r²SCAN+rVV10", "program": "dft", "energy_above_hull_meV_per_atom": 67, "magnetic_order": "none"}, "notes_on_the_results": {"notes": ["By Löwdin's projections, Cl's p orbital along the axis of Vzz holds 1.84 electrons, and the two across it 1.84 each on average. These counts move charge from anions to cations, so they compare only between sites with like neighbours, and to about 0.03 electron. In our tests an imbalance of under 0.2 electron followed the gradient poorly."]}, "run_times": {"this_property": ["r²SCAN+rVV10 single point with electric field gradients (10 atoms, 96 k-points): 36 s on 4 vCPUs (Intel Xeon).", "r²SCAN+rVV10 single point (10 atoms, 96 k-points): 37 s on 4 vCPUs (Intel Xeon).", "Together these used 4.9 vCPU-minutes."]}}